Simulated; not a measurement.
{"formula": "NiIn2S4", "space_group": "Imma", "property": "band gap", "method": {"name": "HSE06, without phonons or spin–orbit coupling", "program": "dft", "known_error": "In our tests on 44 magnetic insulators of 3d metals, HSE06 missed the measured gap, mostly an edge of absorption, by 0.7 eV on average, and was usually too wide."}, "notes": ["Whether the gap is direct is judged in the zone of the magnetic cell, which is twice as large as the crystal's primitive cell and folds its bands.", "HSE06 can open a false gap in a magnetic chalcogenide, pnictide or intermetallic compound of V, Cr, Fe, Co or Ni that is really a metal, or make a real gap far too wide: in one of our tests three times the measured one.", "HSE06 with spin–orbit coupling isn't set up here for magnets.", "Spin–orbit coupling, which is left out, may change this gap.", "The remaining notes are on the crystal's structure and ground state.", "r²SCAN can choose the wrong magnetic order, or give one to a crystal that really has none."], "values": {"band_gap_eV": 1.92, "gap_type": "direct", "least_direct_gap_eV": 1.92, "band_gap_with_spin_orbit_eV": null}, "structure": {"cell": {"a": 7.426, "b": 7.523, "c": 10.489}, "sites": [["Ni", "4c", 0.25, 0.25, 0.25], ["In", "4a", 0, 0, 0], ["In", "4e", 0, 0.25, 0.6332], ["S", "8h", 0, 0.0349, 0.2458], ["S", "8i", 0.2407, 0.25, 0.018]], "relaxed_in": "r²SCAN", "starting_structure": "a calculated one from the Materials Project"}, "ground_state": {"method": "r²SCAN", "program": "dft", "energy_above_hull_meV_per_atom": 0, "band_gap_eV": 1.24, "magnetic_order": "antiferromagnetic"}, "run_times": {"this_property": ["HSE06 single point with band energies (28 atoms, 18 k-points, bands at 6 k-points, spin-polarised): 76 s on 32 vCPUs (AMD EPYC)."]}}